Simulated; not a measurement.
{"formula": "SrBi4Fe4TiO15", "space_group": "Cm", "property": "orbital make-up of the electronic states", "method": {"name": "r²SCAN+U (U = 2.5 eV on Fe and 1.4 eV on Ti), with Löwdin's projections of the states", "program": "our DFT code", "known_error": "In our tests on eleven compounds of Cr to Ni, VASP's U, which acts on other orbitals than our DFT code's, gave the d states 1 to 9 points more of the valence edge, in one made the lowest empty state another band's, and moved the d states' centre up by up to 0.4 eV and the anion's p down by up to 0.6 in the five where those were compared, while another choice of orbitals often changes a share by 10 to 60% of itself."}, "notes": ["Our DFT code projects the states on free atoms' orbitals, made orthogonal by Löwdin's method, and our own script averages over energy, so counts and shares are approximate.", "A shell's centre is the mean energy of the middle 80% of its filled states, over all its element's atoms, and its marks are the means around their 10% and 90% points. Its count includes its share of the bonds, so a formally empty shell has one too.", "What a shell has below the lowest energy that is counted, as in the 2s bands of N, O and F, is left out, so its count can be short.", "Energies are from the valence-band top, and states are counted down to −12 eV, or −17 for Bi 6s. A shell may have gaps between its marks, so its centre is a mean and needn't be a level. Weight in a distant band can pull a mark far out, and the centre too.", "The U lowers the filled states of the shell that it acts on and raises the empty ones, so these figures depend on its size.", "The shares of the highest filled and the lowest empty state are means over any states that are degenerate with them. Those within 0.3 eV can differ, since a flatter band nearby can outweigh that state.", "The rest of the states lies in shells that aren't named, such as most elements' outer s, or in no orbital, as between the atoms. Most metals' empty p shells aren't projected on, so their neighbours' counts and shares take in part of that weight.", "The empty d shell of Sr is projected on for the shares, and not for the counts.", "The d shell of Sr is wide enough to take in part of the neighbours' states, so its weight in the filled states can be too high.", "These states are calculated without spin–orbit coupling, which would split Bi 6p.", "The remaining notes are on the crystal's structure and ground state.", "In our tests on oxides, the gap in r²SCAN with a U missed measured ones by 0.5 eV on average, and was about as often too wide as too narrow.", "With spin–orbit coupling a gap in r²SCAN+U is usually too narrow, so it needn't be nearer the real one than the gap without.", "r²SCAN+U can choose the wrong magnetic order, or give one to a crystal that really has none."], "caution": "The crystal's structure or ground state is in some doubt; see the notes after the results.", "structure": {"cell": {"a": 5.363, "b": 26.678, "c": 4.736, "beta": 92.77}, "sites": [["Sr", "2a", 0.0071, 0, -0.0858], ["Bi", "4b", 0.0333, 0.3996, 0.8565], ["Bi", "4b", 0.0328, 0.2009, 0.8597], ["Fe", "4b", -0.0173, 0.0988, 0.4375], ["Fe", "4b", 0.4782, 0.1998, 0.4329], ["Ti", "2a", 0.4802, 0, 0.441], ["O", "2a", 0.4925, 0, 0.0679], ["O", "4b", 0.2194, 0.152, 0.5638], ["O", "4b", 0.2226, 0.3514, 0.5663], ["O", "4b", 0.2288, 0.2502, 0.569], ["O", "4b", 0.2284, 0.4501, 0.5747], ["O", "4b", 0.2425, 0.05, 0.5405], ["O", "4b", 0.4342, 0.4023, 0.0481], ["O", "4b", 0.4435, 0.2011, 0.0427]], "relaxed_in": "r²SCAN+U (U = 2.5 eV on Fe and 1.4 eV on Ti)", "starting_structure": "a calculated one from the Materials Project"}, "values": {"filled_shells": {"Bi 6s": {"electrons_per_atom": 1.7, "centre_eV": -8.32, "lower_mark_eV": -9.6, "upper_mark_eV": -1.3}, "Bi 6p": {"electrons_per_atom": 1.4, "centre_eV": -3.39, "lower_mark_eV": -5.4, "upper_mark_eV": -1.2}, "Fe 3d": {"electrons_per_atom": 5.7, "centre_eV": -5.23, "lower_mark_eV": -6.5, "upper_mark_eV": -1.3}, "Ti 3d": {"electrons_per_atom": 2.0, "centre_eV": -3.11, "lower_mark_eV": -4.7, "upper_mark_eV": -1.5}, "O 2p": {"electrons_per_atom": 5.1, "centre_eV": -2.46, "lower_mark_eV": -5.3, "upper_mark_eV": -0.6}}, "shares_within_0.3_eV_of_the_valence_band_top_percent": {"O 2p": 76, "Fe 3d": 12, "Bi 6s": 6, "Bi 6p": 3, "Ti 3d": 1, "the rest": 2}, "shares_within_0.3_eV_of_the_conduction_band_bottom_percent": {"Fe 3d": 83, "Bi 6p": 7, "O 2p": 5, "Ti 3d": 3, "the rest": 2}, "shares_of_the_highest_filled_state_percent": {"O 2p": 75, "Bi 6s": 15, "Bi 6p": 6, "Fe 3d": 2, "the rest": 1}, "shares_of_the_lowest_empty_state_percent": {"Fe 3d": 85, "Bi 6p": 8, "Ti 3d": 3, "O 2p": 2, "the rest": 1}}, "ground_state": {"method": "r²SCAN+U", "program": "our DFT code", "energy_above_hull_meV_per_atom": 23, "magnetic_order": "antiferromagnetic"}, "notes_on_the_results": {"notes": ["The remaining notes are on the crystal's structure and ground state.", "The crystal's relaxation moved far from the starting structure."]}, "run_times": {"this_property": ["Our DFT code, r²SCAN+U single point with density of states, 2 runs (25 atoms, 150 k-points, 1,452-point k-mesh for the density of states, spin-polarised): 15 to 18 min each on 16 vCPUs (AMD EPYC).", "Of these, the runs added for the analysis of the shells (methods run: r²SCAN+U) used 4.8 vCPU-hours.", "Of these, the runs added for the analysis of the band edges (methods run: r²SCAN+U) used 4.1 vCPU-hours.", "A calculation may also rest on runs that weren't added for it."]}}